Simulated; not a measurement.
{"property": "capture of carriers at a defect's level", "host": "monoclinic HfO₂", "formula": "HfO2", "space_group": "P2_1/c", "defect": "Ca on a site of Hf next to an interstitial H", "symbol": "Ca_Hf–H_i", "level": "(+1/0)", "series": ["Capture at the levels of Ca_Hf–H_i in monoclinic HfO₂", "Capture at the (+1/0) level of Ca_Hf in monoclinic HfO₂, alone and with a neighbouring defect", "Capture at the (+1/0) level of H_i in monoclinic HfO₂, alone and with a neighbouring defect"], "method": "Every value is calculated by DFT, and not measured, in our plane-wave PAW DFT code. Each is under its method's name: the screened hybrid HSE06; DD-r²SCAN, which is r²SCAN with a share of 1/ε∞ = 0.22 of unscreened exact exchange; the middle-range hybrid HISS; or plain r²SCAN, whose gap is too narrow. The cell has 144 sites, on r²SCAN's lattice, with one mean-value k-point and smooth cutoffs centred on 510 eV (HSE06 and HISS) and 540 eV (DD-r²SCAN and r²SCAN). Each charge's start came from a search of many sites, shapes and spins in r²SCAN and HSE06, on an earlier build. HSE06 relaxed those starts. To find two states that a downhill path joins, one charge's structure is then given the other charge and relaxed. Each method relaxed both states at those spins, and followed each along the line through the minima, with closed shells kept unpolarised. Lower electronic states were searched for at both minima's structures, and not at the other points. The points take a looser SCF tolerance than the default, which moved a test's energy by under 0.2 meV. Where the carrier leaves its orbital on the defect, the difference of the two curves is extended as a straight line. Levels have Kumagai and Oba's correction (Phys. Rev. B 89, 195205), and count from that method's own band edges. The ions beyond the cell are added, as a second vibration that a point charge displaces, to the relaxation energies, Huang–Rhys factors, light, barriers and cross-sections. Cross-sections follow Alkauskas, Yan and Van de Walle (Phys. Rev. B 90, 075202), on each method's anharmonic curves. All take HSE06's electron–phonon coupling with the bands within 26 meV of the edge, uncorrected for the cell's charge, and a point charge's Sommerfeld factor at HSE06's harmonic mean mass. That analysis is by our own code. There is no spin–orbit coupling, dispersion term, vibrational entropy or narrowing of the gap by vibrations.", "lab_check": {"result": "This kind missed most of the marks that were set before it was compared with measurements. Only its levels passed. The figures are HSE06's, mostly for Si, Ge and GaN, and no gate oxide or silicon nitride was checked.", "levels": "Passed in HSE06 and DD-r²SCAN, and missed in the other two. 55 of 57 were found, and missed by 0.13 eV on average (10% of the gap), and by up to 0.67. DD-r²SCAN's missed by 0.13, HISS's by 0.18 and r²SCAN's by 0.28. Differences within a host missed by 0.14 eV, which is 90% of their mean size, though those over 0.2 eV had the right sign in 93% of pairs. The only three in oxides (Ga₂O₃ and ZnO) were all about 0.4 eV too shallow (34 to 71% of their depth). HSE06's gaps of GaN and AlN are 8% too narrow, and the other hybrids' 5 to 16% too wide. Oxides' gaps may be further off.", "relaxation_energies": "Missed. 20 were too large by 0.17 eV on average (53% of the measured mean), as an offset and not a factor, and the other hybrids' were larger still. In GaN about 0.07 eV of that comes from how the measured ones are defined. Changes within a host were good to 28%, and those over 0.1 eV had the right sign in 96% of pairs. Ten phonon energies were 37% too low, largely as they leave out the ions beyond the cell.", "light": "Missed. All 16 energies were too low, by 0.45 eV on average (17%; DD-r²SCAN's missed by 12% and HISS's by 11%) and by up to 1.3 in ZnO, though changes over 0.2 eV within a host all had the right sign. Ten widths in GaN were within 11% on average, but their order was unreliable.", "cross_sections": "Missed badly. 30 of 44 got a value. The 16 that release under three times their relaxation energy were off by a median factor of 10, and by up to 10⁵. The other 14 were off by a median factor of about 6,000, and by up to 10¹⁰ or more, nearly all too low, as were all 7 at attractive centres.", "barriers": "Missed. The cross-sections' own had a value for only 11, which missed by 0.02 eV on average, or as much as their size. Of the 16 classical barriers on the curves, 8 were under 0.1 eV, and the rest were 0.12 to 2.3 eV. So a high barrier or a small cross-section here doesn't show that the real capture is slow."}, "known_error": "A random sample, of 69 levels of 25 defects, was repeated in HSE06 in a cell about twice as large, at one k-point. In gaps over 2 eV the levels moved by 0.3% of the gap on average, the relaxation energies by 1.5% of their mean and the barriers by 5% of theirs. In narrower gaps those were 1.3%, 7% and 27%, the last mostly in a few cases. Cross-sections typically moved under twofold, but at worst by over 10⁵ (in Ge). By the later, fuller set of those repeats, about one in nine distances between the minima, and one in seven Huang–Rhys factors, moved by 10% or more. Searching 26 crossings in all coordinates changed their barriers by about 20% of their mean, and lowered 5 by over 0.1 eV. In a small cell, VASP's HSE06 repeated 172 sums of the two relaxation energies to 0.3% of their mean in the wider gaps, and to 0.5% in the narrower. In one more it ended in another electronic state, and was 55% higher. A barrier that rests on an extended curve is rough. Searching 61 defects again, with three times the random moves, found a lower state at 7 of their 183 stable charges (4%).", "definitions": "Q is the mass-weighted distance along the straight line from the higher charge's minimum (x = 0) to the lower's (x = 1). A charge's relaxation energy is its energy at the other's structure above its own minimum. Its phonon energy is from the cell's curvature along Q about that minimum, and its Huang–Rhys factor counts the phonons in its relaxation. A barrier on the curves is the least classical energy at which the two states meet, with the carrier at its band's edge. Tunnelling or a crossing off the line can make a real activation energy far lower, and a repulsive centre's field adds to it. Marcus's is (released − λ)²/4λ, for the mean relaxation energy λ, where the two are within twofold. A capture is inverted if it releases more than the final charge's relaxation energy. Light's energies are vertical ones, between the level and that band's edge. They're given where they lie in the gap and both charges keep the carrier on the defect, and don't show that it glows. A width is at half height, for a Gaussian. It takes one vibration along the line for all those in the cell, and so is narrower than they would give wherever soft and stiff ones both take part. A cross-section is for direct capture by many phonons alone, into one final structure, and is the coefficient over √(3kT/m), with the density-of-states mass. It leaves out capture through excited or hydrogen-like states, other vibrations, Auger capture and light, so a real one can be far larger. The carrier is taken to be in its band, though many oxides trap holes by themselves. A host's atom between the sites, with an empty site beside it, has sometimes just swung aside by about 1 Å, with its bonds whole. A small v is a vacancy.", "notes_with_values_in_HSE06_unless_they_name_another_method": ["In this host HSE06 traps a hole with no defect, about 0.11 eV from its band's edge. So a defect binds one only by as much as its level is deeper than that.", "Some of these results are doubtful; see the notes after them."], "band_gap_eV": {"HSE06": 5.72, "DD-r²SCAN": 6.58, "HISS": 6.58, "r²SCAN": 4.59}, "level_above_valence_band_eV": {"HSE06": 1.19, "DD-r²SCAN": 1.41, "HISS": 1.69}, "distance_between_the_minima_u½Å": {"HSE06": 6.85, "DD-r²SCAN": 6.54, "HISS": 6.64}, "longest_move_of_an_atom_Å": {"HSE06": 1.0, "DD-r²SCAN": 1.01, "HISS": 0.99}, "part_of_each_relaxation_energy_from_ions_beyond_the_cell_eV": 0.28, "states": [{"charge": 1, "net_spin_μB": 0, "structure_in_HSE06": "One Ca lies on a 7-fold site of Hf, with 7 O at 2.18 to 2.33 Å and 1 H at 2.43 Å. One H lies between the sites, with 1 O at 0.96 Å. Those two atoms are 2.43 Å apart. Of the host's other atoms, these have drawn together: O–O from 2.79 to 1.45 Å. Of the host's other atoms, these have drawn apart: Hf–O from 2.14 to 3.16 Å.", "relaxation_energy_eV": {"HSE06": 2.21, "DD-r²SCAN": 2.41, "HISS": 3.24}, "phonon_energy_meV": {"HSE06": 89, "DD-r²SCAN": 84, "HISS": 89}, "Huang_Rhys_factor": {"HSE06": 25.0, "DD-r²SCAN": 29.0, "HISS": 37.0}}, {"charge": 0, "net_spin_μB": 1, "structure_in_HSE06": "One Ca lies on a 7-fold site of Hf, with 1 H at 2.22 Å and 7 O at 2.22 to 2.49 Å. One H lies between the sites, with 1 O at 0.98 Å. Those two atoms are 2.22 Å apart.", "relaxation_energy_eV": {"HSE06": 4.3, "DD-r²SCAN": 4.56, "HISS": 4.73}, "phonon_energy_meV": {"HSE06": 35, "DD-r²SCAN": 36, "HISS": 37}, "Huang_Rhys_factor": {"HSE06": 120.0, "DD-r²SCAN": 120.0, "HISS": 120.0}}], "electron_capture": {"reaction": "Ca_Hf–H_i(+1) + e⁻ → Ca_Hf–H_i(0)", "centre": "attractive", "energy_released_eV": {"HSE06": 4.53, "DD-r²SCAN": 5.17, "HISS": 4.89}, "barrier_rests_on_an_extended_curve_in": "HSE06, DD-r²SCAN and HISS", "barrier_on_the_curves_eV": {"HSE06": 0.0, "DD-r²SCAN": "0.0 to 0.2, by where the extension begins", "HISS": 0.0}, "Marcus's_barrier_eV": {"HSE06": 0.13, "DD-r²SCAN": 0.2, "HISS": 0.05}, "emitted_light_eV": {"HSE06": 0.24, "DD-r²SCAN": 0.61, "HISS": 0.16}, "no_cross_section": "No usable electron–phonon coupling was obtained."}, "hole_capture": {"reaction": "Ca_Hf–H_i(0) + h⁺ → Ca_Hf–H_i(+1)", "centre": "neutral", "energy_released_eV": {"HSE06": 1.19, "DD-r²SCAN": 1.41, "HISS": 1.69}, "Marcus's_barrier_eV": {"HSE06": 0.33, "DD-r²SCAN": 0.31, "HISS": 0.33}, "absorbed_light_that_frees_the_carrier_eV": {"HSE06": 5.48, "DD-r²SCAN": 5.97, "HISS": 6.42}, "doubts_on_the_cross_section": "The coupling was taken at a minimum beyond the stretch over which the curves follow one orbital, so it may be another orbital's.", "direct_multiphonon_cross_section_at_300_K_cm²": {"HSE06": "under 1e-24", "DD-r²SCAN": "under 1e-24", "HISS": "under 1e-24"}, "in_HSE06": {"coupling_eV_per_u½Å": 0.048, "coupling_taken_at": "Ca_Hf–H_i(+1)", "Sommerfeld_factor_at_300_K": 1.0}}, "agreement_between_methods": {"the_level_lies": {"in the gap's lower half": "HSE06, DD-r²SCAN and HISS"}, "the_lower_barrier_on_the_curves_is": {"the electron's": "HSE06 and HISS"}, "the_electron's_capture_is": {"inverted": "HSE06, DD-r²SCAN and HISS"}, "the_hole's_capture_is": {"not inverted": "HSE06, DD-r²SCAN and HISS"}, "range_of_λ_among_the_hybrids_as_percent_of_its_mean": 20}, "atoms_in_HSE06": {"orbital_that_takes_the_carrier": "By Löwdin's projections at x = 0.44 and one k-point, which can make like atoms differ, it has 40% on O7 (mostly p), 32% on O2 (mostly p) and 9% on O11 (mostly p), and 6% on the half of the atoms that is furthest from the defect.", "bonds_and_near_distances_that_change_most_Å_from_+1_to_0": ["O7–O2 1.451 → 3.066", "Hf5–O2 3.162 → 2.109", "Hf4–O2 2.939 → 3.866", "O7–O11 2.83 → 2.31", "Ca1–H1 2.426 → 2.222", "Hf3–O2 2.163 → 1.994", "O7–Ca1 2.331 → 2.488"], "columns": "atom | place at x = 0, in Å from the defect's middle | move to x = 1, in Å | moments at x = 0 and 1, in μB | Bader charges likewise", "nearest_atoms": ["Ca1 | -1.20 0.01 0.16 | 0.01 0.09 0.02 | 0.00 0.01 | 1.58 1.58", "H1 | 1.20 -0.01 -0.16 | -0.19 0.10 0.03 | 0.00 0.00 | 0.58 0.61", "O1 | 0.92 -0.79 0.33 | -0.02 0.05 0.06 | 0.00 0.01 | -1.31 -1.35", "O2 | 0.16 1.75 0.44 | 0.09 -0.11 -0.99 | 0.00 0.01 | -0.75 -1.37", "O3 | -1.77 -1.45 -1.35 | 0.02 0.03 0.02 | 0.00 0.00 | -1.40 -1.40", "O4 | -2.23 -1.50 1.44 | 0.02 0.00 -0.01 | 0.00 0.00 | -1.40 -1.40", "O5 | -2.66 1.35 1.29 | -0.02 0.03 0.00 | 0.00 0.01 | -1.41 -1.41", "O6 | -2.09 1.27 -1.53 | -0.13 -0.01 0.00 | 0.00 0.00 | -1.41 -1.41", "O7 | 0.04 1.16 1.76 | -0.27 -0.34 0.60 | 0.00 0.59 | -0.77 -0.98", "O8 | 2.63 1.26 1.18 | -0.08 0.01 -0.01 | 0.00 0.00 | -1.40 -1.41", "O9 | 2.92 1.18 -1.41 | 0.07 0.00 -0.05 | 0.00 0.00 | -1.42 -1.41", "Hf1 | 1.59 -0.30 2.38 | -0.03 0.01 0.05 | 0.00 0.01 | 2.75 2.76", "Hf2 | 1.96 -2.55 -0.32 | -0.01 0.05 0.03 | 0.00 0.00 | 2.78 2.78", "O10 | 1.17 -1.82 -2.16 | -0.01 0.03 0.03 | 0.00 0.00 | -1.36 -1.36", "Hf3 | 1.97 2.79 -0.14 | -0.08 -0.04 -0.12 | 0.00 0.00 | 2.76 2.75", "Hf4 | -1.50 2.38 2.78 | -0.04 0.01 0.01 | 0.00 0.00 | 2.78 2.77", "Hf5 | -0.67 2.36 -2.55 | 0.10 -0.09 0.16 | 0.00 0.00 | 2.74 2.77", "O11 | -0.62 1.50 4.49 | 0.01 0.02 0.04 | 0.00 0.32 | -1.37 -1.18"]}, "curves_in_HSE06": {"columns": "x | Q in u½Å | the cell's energy in eV above its own minimum, of Ca_Hf–H_i(+1) | of Ca_Hf–H_i(0). Brackets mark a point that the curve leaves out, as one charge's electrons are changing their state there or before it, and a dash one that wasn't obtained.", "points": ["-0.20 | -1.40 | 2.663 | –", "-0.16 | -1.11 | 1.449 | –", "-0.11 | -0.79 | 0.626 | –", "-0.08 | -0.56 | 0.286 | (4.800)", "0.00 | 0.00 | 0.000 | (4.014)", "0.11 | 0.76 | 0.306 | 2.728", "0.22 | 1.52 | 0.901 | 1.712", "0.33 | 2.28 | 1.480 | 1.123", "0.44 | 3.05 | 1.889 | 0.794", "0.56 | 3.81 | 2.084 | 0.584", "0.67 | 4.57 | (2.110) | 0.406", "0.78 | 5.33 | (2.042) | 0.226", "0.89 | 6.09 | (1.958) | 0.069", "1.00 | 6.85 | (1.931) | 0.000", "1.17 | 7.98 | (2.170) | 0.235", "1.26 | 8.60 | (2.550) | 0.638", "1.36 | 9.31 | (3.315) | 1.446", "1.45 | 9.96 | (4.463) | 2.654"]}, "host_crystal": {"primitive_cell_Å": ["5.1136 0.0000 -0.0068", "0.0000 5.1816 0.0000", "-0.8647 0.0000 5.2237"], "supercell_matrix": [[-1, 2, -1], [1, 2, 1], [2, -1, -1]], "nearest_image_Å": 12.4, "means_over_directions_in_r²SCAN": {"optical_permittivity": 4.55, "static_permittivity": 17.6, "mean_longitudinal_optical_phonon_meV": 83}, "masses_of_one_band_and_valley_in_HSE06": {"electron": {"density_of_states": 1.6, "harmonic_mean": 1.3}, "hole": {"density_of_states": 3.1, "harmonic_mean": 2.7}}}, "notes_on_the_results": {"notes_with_values_in_HSE06_unless_they_name_another_method": ["At the other charge's structure Ca_Hf–H_i(+1) has a lower electronic state than the one whose values are given: by 0.68 eV in HSE06 (net spin 2 μB), 0.91 eV in DD-r²SCAN (net spin 2 μB) and 1.19 eV in HISS (net spin 0 μB).", "This Ca_Hf–H_i(0) lies 0.04 eV above the lowest that was found at that charge. The level between the two charges' lowest states is at 1.15 eV from the valence band's edge.", "Ca_Hf–H_i(0) is never the lowest charge (a negative U), by at least 0.23 eV: +1 and -1 are equal at 0.92 eV from the valence band's edge.", "In HSE06 the relaxation energy of Ca_Hf–H_i(+1) is from a calculated point that the curves leave out, where the carrier has partly spread. The extended curve passes above it, at 2.91 eV, since the spreading lowers that point and the extension can overshoot.", "In HSE06, DD-r²SCAN and HISS the carrier changes its orbital on the defect between the minima. The curves keep to one orbital, so barriers beyond that change are less sure.", "In HSE06 a curve has a hump between the minima, so the straight line is a poor path, and its barriers, phonon energies and cross-sections may be far off.", "In DD-r²SCAN the relaxation energy of Ca_Hf–H_i(+1) is from a calculated point that the curves leave out, where the carrier has partly spread. The extended curve passes above it, at 3.46 eV, since the spreading lowers that point and the extension can overshoot.", "In DD-r²SCAN and HISS an atom moves by over 0.6 Å, so one straight vibration describes the change only roughly.", "In HISS the relaxation energy of Ca_Hf–H_i(+1) is from a calculated point that the curves leave out, where the carrier has partly spread. The extended curve passes above it, at 3.86 eV, since the spreading lowers that point and the extension can overshoot.", "In r²SCAN a carrier spread over the cell on relaxing, so there are no values."]}, "run_times": ["HSE06 relaxation and search for lower electronic states in our DFT code, 3 runs (145 atoms): 31 to 90 s each on one H100.", "HSE06 in our DFT code: both charges' relaxations, the points of both curves, and the searches for lower electronic states (145 atoms): 348 s on one H100.", "HSE06 relaxation of the perfect supercell, and band edges in the primitive cell, in our DFT code (144 atoms): 19 s on one H200.", "HSE06 electron–phonon couplings with the band edges in our DFT code (145 atoms): 73 s on one H100.", "DD-r²SCAN in our DFT code: both charges' relaxations, the points of both curves, and the searches for lower electronic states (145 atoms): 480 s on one H100.", "DD-r²SCAN relaxation of the perfect supercell, and band edges in the primitive cell, in our DFT code (144 atoms): 17 s on one H200.", "HISS in our DFT code: both charges' relaxations, the points of both curves, and the searches for lower electronic states (145 atoms): 495 s on one H100.", "HISS relaxation of the perfect supercell, and band edges in the primitive cell, in our DFT code (144 atoms): 49 s on one H200.", "r²SCAN in our DFT code: both charges' relaxations, the points of both curves, and the searches for lower electronic states (145 atoms): 2,062 s on 32 vCPUs (AMD EPYC 9755).", "r²SCAN relaxation of the perfect supercell, and band edges in the primitive cell, in our DFT code (144 atoms): 20 s on 32 vCPUs (AMD EPYC)."]}